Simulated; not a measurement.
{"material": "amorphous Ge₁₂Te₄₉Se₃₉", "family": "infrared chalcogenide glasses", "design": {"base": "Te", "second": "Ge", "second_percent": 12, "third": "Se", "third_percent": 39, "fourth": null, "fourth_percent": 0}, "nominal_atomic_percent": {"Ge": 12.0, "Se": 39.0, "Te": 49.0}, "method": "One cell of this glass, which learned potentials quenched from the melt and DFT then relaxed. One cell's values scatter about the glass's. The melts were cooled under a load, which was chosen to bring six trial glasses near their measured densities. So fast a quench leaves more disorder than a real glass has, and the composition may really crystallise or unmix. VASP then calculated the cells in r²SCAN+rVV10 at one k-point, without spin. A cell counts as relaxed if no force is over 0.15 eV/Å. A learned potential proposes how the ions follow a strain or a field, and directions in which it slides are pinned. That can leave one cell's modulus a fifth too high. The moduli are Voigt's averages, an upper bound. Neighbours are counted within 0.4 Å of the sum of their covalent radii but not across four-membered rings, and their means are over the atoms. The mean bond length averages each kind of bond's median. The formation energy is from the elements' crystals and molecules, whose runs had their own cutoff and k-meshes, with no correction. The electrons' responses are plain r²SCAN's. The spectrum is of independent electrons on a finer mesh, with the empty bands raised by HSE06's shift. Tauc's line is fitted where α is 100,000 to 400,000 per cm. The index is at 1550 nm, from that spectrum alone. The index leaves out the defects' absorption, below the Tauc gap or under 0.25 eV in r²SCAN. A nearly gapless cell's index can be a fifth from the others'.", "check_against_measurements": {"summary": "Against measurements on chalcogenide films and glasses, this method's mean error, and its root-mean-square error in a change, were: density 3% low and 4% (32 cases, and 1 with no value); Young's modulus 14% low and 20% (32 cases); index 7% high and 11% (18 cases); dielectric constant κ 4% high and 24% (8 cases, and 2 with no value); Tauc gap 22% low and 29% (27 cases). Over amorphous materials of all sorts, they were 1% high and 2% for 50 bond lengths, and 1% high and 13% for 53 coordination numbers. Between like materials the Tauc gap did no better than predicting no change. There were too few cases to judge dielectric constant κ. No formation energy or thermal conductivity was compared.", "properties": {"density": {"bar": "met", "least_change_taken_as_resolved": "10%"}, "Young's modulus": {"bar": "missed, with an error in a change of 20%, against a bar of 13% and 44% for predicting no change", "least_change_taken_as_resolved": "22%"}, "refractive index": {"bar": "missed, with an error in a change of 11%, against a bar of 3.5% and 22% for predicting no change", "least_change_taken_as_resolved": "13%"}, "mean bond length": {"bar": "missed, with an error in a change of 2.7% among films, against a bar of 2% and 22% for predicting no change", "least_change_taken_as_resolved": "4%"}, "mean coordination number": {"bar": "missed, with an error in a change of 13% (15% among films), against a bar of 10% and 69% for predicting no change", "least_change_taken_as_resolved": "17%"}}, "failed": {"Tauc gap, between like materials": "an error in a change of 29%, against a bar of 9% and 24% for predicting no change"}}, "atoms_in_the_cell": {"Ge": 12, "Se": 39, "Te": 49}, "density_g_per_cm3": 5.038, "youngs_modulus_gpa": 17.963, "mean_coordination": 2.32, "mean_bond_length_angstrom": 2.588, "formation_energy_ev_per_atom": 0.003, "static_dielectric_constant": 22.109, "refractive_index": 3.658, "tauc_gap_ev": 0.762, "bulk_modulus_gpa": 14.129, "shear_modulus_gpa": 6.973, "electronic_dielectric_constant": 12.421, "hse06_gap_between_levels_at_gamma_ev": 1.092, "failures": [], "structure_from_the_learned_potential": {"cubic_cell_side_angstrom": 14.888, "positions_angstrom": {"Ge": [[5.21, 3.019, 11.591], [9.389, 1.927, 5.792], [13.467, 10.484, 0.249], [7.766, 5.159, 5.501], [6.424, 2.75, 8.119], [1.731, 9.658, 9.91], [14.819, 12.91, 9.88], [14.579, 13.771, 0.582], [13.129, 12.388, 12.434], [12.19, 7.798, 1.917], [5.271, 9.59, 10.382], [6.424, 8.726, 13.112]], "Se": [[7.917, 7.492, 5.556], [0.614, 12.389, 12.105], [14.196, 8.28, 0.659], [8.2, 7.169, 13.207], [3.188, 12.662, 3.267], [0.376, 6.392, 9.627], [10.312, 8.139, 0.555], [7.123, 1.298, 6.36], [2.318, 7.555, 8.917], [6.055, 4.482, 3.932], [10.474, 1.787, 7.949], [0.918, 0.633, 14.425], [12.444, 13.032, 10.254], [6.166, 8.653, 8.418], [7.43, 4.869, 7.848], [3.761, 1.248, 12.252], [0.682, 11.615, 0.345], [6.003, 9.387, 0.482], [0.173, 10.909, 8.522], [7.022, 2.007, 10.34], [3.498, 7.022, 0.345], [6.053, 4.275, 13.457], [12.108, 9.462, 3.648], [4.585, 7.859, 11.866], [4.125, 4.603, 10.257], [12.282, 10.294, 13.071], [10.218, 2.362, 0.198], [1.413, 0.706, 5.279], [9.014, 13.059, 12.257], [12.161, 7.769, 6.387], [0.754, 9.223, 12.064], [12.481, 13.783, 14.304], [9.718, 4.046, 4.729], [10.185, 0.29, 4.309], [12.585, 5.825, 3.098], [3.547, 11.163, 9.925], [7.529, 3.215, 2.255], [4.985, 14.183, 8.688], [6.884, 10.636, 11.783]], "Te": [[1.398, 0.122, 9.108], [14.578, 2.275, 7.035], [3.523, 3.364, 2.325], [11.498, 11.947, 6.015], [9.908, 4.875, 0.39], [10.38, 0.305, 11.676], [1.236, 13.227, 6.471], [13.284, 13.882, 6.843], [13.099, 2.897, 4.703], [12.094, 3.738, 7.872], [5.863, 10.404, 6.49], [8.833, 7.776, 3.034], [5.79, 11.461, 3.333], [3.927, 1.353, 5.415], [6.306, 7.112, 1.642], [2.024, 8.23, 2.328], [2.021, 4.546, 4.485], [7.361, 13.186, 9.15], [8.013, 6.298, 10.813], [14.535, 1.969, 2.587], [7.941, 13.724, 3.639], [3.507, 14.313, 1.387], [10.567, 6.802, 10.01], [12.037, 5.722, 13.584], [4.025, 5.928, 5.718], [12.062, 4.559, 10.716], [5.639, 14.341, 12.62], [0.701, 6.652, 12.145], [3.799, 3.031, 8.134], [13.849, 14.155, 3.014], [8.957, 2.296, 12.822], [4.271, 8.391, 4.089], [13.983, 1.051, 12.5], [0.783, 2.389, 10.854], [2.498, 4.683, 0.088], [5.937, 2.439, 0.439], [9.171, 12.077, 14.627], [4.517, 13.551, 6.243], [8.618, 10.653, 3.363], [7.893, 14.27, 0.908], [13.78, 3.777, 14.366], [0.278, 9.832, 4.364], [11.895, 11.474, 2.076], [14.796, 5.225, 1.694], [4.094, 12.651, 14.08], [2.716, 10.042, 5.78], [11.322, 9.779, 7.747], [14.675, 7.951, 6.395], [8.128, 12.034, 6.801]]}}, "structure_relaxed_by_dft": {"cubic_cell_side_angstrom": 14.983, "positions_angstrom": {"Ge": [[5.296, 2.902, 11.606], [9.391, 1.816, 5.75], [13.559, 10.564, 0.297], [7.785, 5.092, 5.456], [6.485, 2.712, 8.115], [1.821, 9.829, 9.995], [0.004, 13.098, 10.041], [14.694, 13.899, 0.648], [13.261, 12.554, 12.579], [12.252, 7.897, 1.913], [5.351, 9.695, 10.471], [6.56, 8.767, 13.19]], "Se": [[8.024, 7.434, 5.569], [0.653, 12.534, 12.26], [14.268, 8.323, 0.656], [8.183, 7.042, 13.272], [3.211, 12.688, 3.241], [0.66, 6.471, 9.417], [10.432, 8.173, 0.489], [7.12, 1.223, 6.328], [2.536, 7.812, 8.891], [6.04, 4.461, 3.9], [10.433, 1.555, 7.924], [1.021, 0.613, 14.63], [12.599, 13.187, 10.393], [6.081, 8.718, 8.449], [7.453, 4.842, 7.815], [3.907, 1.093, 12.285], [0.663, 11.711, 0.403], [6.157, 9.506, 0.459], [0.262, 11.132, 8.642], [7.117, 1.937, 10.316], [3.513, 7.104, 0.391], [6.006, 4.221, 13.497], [12.133, 9.538, 3.659], [4.658, 7.976, 11.983], [4.235, 4.531, 10.272], [12.348, 10.478, 13.212], [10.099, 2.425, 0.269], [1.433, 0.737, 5.269], [9.317, 13.245, 12.215], [12.232, 7.898, 6.509], [0.585, 9.21, 11.977], [12.617, 13.956, 14.451], [9.77, 3.949, 4.769], [10.259, 0.226, 4.237], [12.588, 5.944, 3.208], [3.65, 11.327, 10.116], [7.471, 3.206, 2.237], [4.976, 14.304, 8.68], [7.082, 10.639, 11.812]], "Te": [[1.439, 0.188, 9.185], [14.533, 2.235, 7.098], [3.344, 3.43, 2.468], [11.618, 12.044, 6.068], [10.057, 4.978, 0.41], [10.589, 0.502, 11.808], [1.202, 13.433, 6.597], [13.324, 14.055, 6.937], [13.069, 2.933, 4.754], [12.037, 3.519, 7.983], [5.841, 10.415, 6.442], [8.906, 7.833, 3.082], [5.796, 11.474, 3.351], [3.999, 1.291, 5.406], [6.423, 7.283, 1.702], [2.096, 8.306, 2.288], [1.897, 4.691, 4.549], [7.196, 13.024, 9.237], [8.016, 6.224, 10.86], [14.638, 2.085, 2.71], [8.062, 13.786, 3.479], [3.556, 14.401, 1.382], [10.594, 6.628, 10.073], [12.186, 5.641, 13.651], [3.923, 6.017, 5.855], [12.022, 4.408, 10.9], [5.846, 14.324, 12.789], [0.806, 6.664, 11.937], [3.872, 3.016, 8.134], [13.886, 14.329, 3.045], [8.937, 2.315, 12.947], [4.198, 8.453, 4.203], [14.185, 1.168, 12.682], [1.058, 2.392, 11.112], [2.428, 4.779, 0.234], [5.852, 2.405, 0.422], [9.371, 12.226, 14.558], [4.489, 13.608, 6.273], [8.658, 10.756, 3.372], [7.802, 14.256, 0.754], [13.871, 3.713, 14.637], [0.101, 9.928, 4.306], [12.1, 11.647, 2.172], [14.749, 5.34, 1.875], [4.128, 12.739, 14.165], [2.57, 10.315, 5.608], [11.424, 9.926, 7.842], [14.755, 8.136, 6.441], [8.084, 12.028, 6.88]]}}, "run_times": ["melt and quench on a learned NEP in LAMMPS, and an anneal on PET-MAD-S 1.6, 6 runs (100 atoms): 1,088 to 1,169 s each on 4 vCPUs (AMD EPYC).", "r²SCAN+rVV10 relaxation in VASP, 6 runs (100 atoms): 899 to 3,260 s each on 16 vCPUs (AMD EPYC, Intel Xeon).", "r²SCAN response to a field in VASP, 4 runs (100 atoms): 3,242 to 14,301 s each on 16 vCPUs (AMD EPYC, Intel Xeon).", "r²SCAN+rVV10 force constants in VASP, 4 runs (100 atoms): 783 to 1,139 s each on 16 vCPUs (AMD EPYC).", "r²SCAN+rVV10 elastic constants in VASP, 6 runs (100 atoms): 973 to 3,194 s each on 16 vCPUs (AMD EPYC, Intel Xeon).", "HSE06 levels in VASP, 4 runs (100 atoms): 242 to 347 s each on 16 vCPUs (AMD EPYC).", "r²SCAN optical spectrum in VASP, 4 runs (100 atoms): 476 to 950 s each on 16 vCPUs (AMD EPYC, Intel Xeon)."]}